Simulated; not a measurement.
{"formula": "Cr2Co3Ir3", "space_group": "Amm2", "property": "electric field gradients and quadrupole couplings", "method": {"name": "r²SCAN", "program": "dft", "known_error": "These runs use the DFT code's usual PAW data, as the ground state did."}, "notes": ["The gradients are for atoms at rest. Vzz is the tensor's principal value of largest size. A coupling is the size of eQVzz/h, for the isotope's tabulated quadrupole moment Q (Stone, IAEA, INDC(NDS)-0833, 2021). A site's number counts its element's sites in the structure's order.", "Spin–orbit coupling is left out, which can move the gradients at and beside Ir. In our tests it moved some heavy elements' by next to nothing, and Bi's in Bi₂Se₃ by over half.", "The gradients are those of the magnetic state, whose order, uneven filling of the orbitals or slight distortion can give a site a gradient or an asymmetry that the structure's symmetry forbids. Where it makes a site's atoms differ, the largest is given. An NQR line leaves out the hyperfine field of that order, which would split it.", "The remaining notes are on the crystal's structure and ground state.", "r²SCAN puts the magnetic metals Cr, Fe and Co too low in energy beside many of their compounds, so one that has been made can seem unstable, most of all where that element is among its competing phases.", "r²SCAN can give a metal moments that are too large, or that the real one lacks, and can choose the wrong order."], "caution": "Some of these results are doubtful; see the notes after them.", "structure": {"cell": {"a": 4.248, "b": 5.342, "c": 9.008}, "sites": [["Cr", "2a", 0, 0, 0], ["Cr", "2b", 0.5, 0, 0.3262], ["Co", "2a", 0, 0, 0.4981], ["Co", "4e", 0.5, 0.2358, 0.5783], ["Ir", "2b", 0.5, 0, 0.8352], ["Ir", "4d", 0, 0.2502, 0.2439]], "relaxed_in": "r²SCAN", "starting_structure": "a calculated one from the Open Quantum Materials Database"}, "values": {"sites": {"Cr1": {"Vzz_1e21_V_per_m2": 1.65, "asymmetry": 0.98, "isotope": "53Cr", "quadrupole_coupling_size_MHz": 5.98, "highest_NQR_line_MHz": 3.44}, "Cr2": {"Vzz_1e21_V_per_m2": 2.62, "asymmetry": 0.57, "isotope": "53Cr", "quadrupole_coupling_size_MHz": 9.51, "highest_NQR_line_MHz": 5.0}, "Co1": {"Vzz_1e21_V_per_m2": 0.84, "asymmetry": 0.9, "isotope": "59Co", "quadrupole_coupling_size_MHz": 8.56, "highest_NQR_line_MHz": 1.67}, "Co2": {"Vzz_1e21_V_per_m2": 2.06, "asymmetry": 0.69, "isotope": "59Co", "quadrupole_coupling_size_MHz": 20.9, "highest_NQR_line_MHz": 4.25}, "Ir1": {"Vzz_1e21_V_per_m2": -11.4, "asymmetry": 0.02, "Vzz_axis": "along a", "isotope": "191Ir", "quadrupole_coupling_size_MHz": 224, "highest_NQR_line_MHz": 112}, "Ir2": {"Vzz_1e21_V_per_m2": 10.6, "asymmetry": 0.4, "Vzz_axis": "along c", "isotope": "191Ir", "quadrupole_coupling_size_MHz": 209, "highest_NQR_line_MHz": 107}}}, "ground_state": {"method": "r²SCAN", "program": "dft", "energy_above_hull_meV_per_atom": 89, "magnetic_order": "ferrimagnetic"}, "notes_on_the_results": {"notes": ["By Löwdin's projections in the DFT code, Ir1's d orbitals hold 7.95 electrons, and dxy + dx²−y² − (dxz + dyz)/2 − dz² is +0.08, with z along the axis of Vzz; Ir2's d orbitals hold 7.96 electrons, and dxy + dx²−y² − (dxz + dyz)/2 − dz² is −0.07, with z along the axis of Vzz. These counts move charge from anions to cations, so they compare only between sites with like neighbours, and to about 0.03 electron. A positive imbalance makes Vzz more positive, but uneven p orbitals, which aren't counted, often outweigh it.", "The gradient at Ir1 and Ir2 is less sure than the known error says.", "At Cr1, Cr2, Co1 and Co2, a coarser mesh of k-points may change the gradient by up to a quarter, or by 0.04 × 10²¹ V/m² where it is small.", "Where the asymmetry is near 1, Vzz's sign and axis say little."]}, "run_times": {"this_property": ["r²SCAN single point with electric field gradients (8 atoms, 4,096 k-points, spin-polarised): 5.8 min on 16 vCPUs (Intel Xeon).", "r²SCAN single point with electric field gradients on a coarser k-mesh as a check (8 atoms, 1,872 k-points, spin-polarised): 2.0 min on 16 vCPUs (Intel Xeon).", "r²SCAN single point (8 atoms, 864 k-points, spin-polarised): 50 s on 16 vCPUs (AMD EPYC).", "Together these used 2.3 vCPU-hours."]}}